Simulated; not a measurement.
{"formula": "Fe(CO3)(O2)", "space_group": "P1", "property": "relaxed structure and formation energy", "method": {"name": "r²SCAN+U+rVV10 (U = 2.5 eV on Fe)", "program": "dft", "known_error": "On oxides and halides with a U in our tests, it missed measured formation enthalpies by 0.03 eV per atom and volumes by 2% on average. Its competing phases and elements may have used any of our builds. Put on one zero, their energies agreed within 0.13 meV per atom in nine of ten, but about one magnetic run in fifty ended in another state."}, "notes": ["The hull is built from a list of measured and predicted phases of these elements, in the same method. Most of those were relaxed by a learned potential and then loosely by DFT, which in a few left the potential's cell as it was.", "The energies of the metals with a U, and of O₂, F₂ and Cl₂, each have a shift that is fitted to measured formation enthalpies.", "A label such as O1 counts that element's sites, in the structure's order.", "The formation energy is relative to Fe's fitted energy, graphite and O₂'s fitted energy.", "Our list of phases has no other structure of this formula, so none was compared.", "Its gap is called direct or indirect in the zone of the magnetic cell, which is twice as large as the crystal's primitive cell and folds its bands.", "In our tests on oxides, the gap in r²SCAN with a U missed measured ones by 0.5 eV on average, and was about as often too wide as too narrow.", "r²SCAN+U+rVV10 can choose the wrong magnetic order, or give one to a crystal that really has none."], "caution": "Some of these results are doubtful; see the notes after them.", "values": {"formation_energy_eV_per_atom": -1.056, "energy_above_hull_meV_per_atom": 165, "band_gap_eV": 1.55, "gap_is_direct": false, "least_direct_gap_eV": 1.62, "density_g_per_cm3": 3.29, "volume_Å3_per_atom": 10.66, "magnetic_order": "antiferromagnetic", "kind_of_order_is_decided_in_this_method": true, "net_moment_μB_per_formula_unit": 0.0, "dimensions_of_bonding": 3, "is_polar": true, "nearest_neighbours_Å": {"C–O": 1.27, "O–O": 1.29, "Fe–O": 1.98}, "neighbours": {"Fe": "6 O at 1.98 to 2.16 Å [distorted FeO₆ trigonal prism; 1 more O at 2.55 Å]", "C": "3 O (2 at 1.27 and 1 at 1.32 Å)", "O1 and O5": "1 O at 1.29 Å and 1 Fe at 2.03 to 2.07 Å (O–O–Fe 96 to 121°)", "O2 and O4": "1 C at 1.27 Å and 1 Fe at 1.98 to 2.03 Å (C–O–Fe 122°)", "O3": "1 C at 1.32 Å and 2 Fe at 2.09 and 2.16 Å"}, "shortest_distances_of_other_pairs_Å": {"Fe–Fe": 3.81}, "lowest_mixture_of_other_formulas": [{"formula": "CO2", "space_group": "Pa-3", "share_of_atoms": 0.429, "formation_energy_eV_per_atom": -1.419, "structure_is_from": "the Materials Project"}, {"formula": "Fe2O3", "space_group": "R-3c", "share_of_atoms": 0.357, "formation_energy_eV_per_atom": -1.715, "structure_is_from": "the Materials Project"}, {"formula": "O2", "share_of_atoms": 0.214}], "energy_above_that_mixture_meV_per_atom": 165}, "structure": {"cell": {"a": 3.808, "b": 4.425, "c": 4.564, "alpha": 82.5, "beta": 78.27, "gamma": 88.47}, "sites": [["Fe", "1a", 0, 0, 0], ["C", "1a", 0.4916, 0.4894, 0.0027], ["O", "1a", 0.0568, -0.0061, 0.5478], ["O", "1a", 0.2974, 0.3828, 0.8462], ["O", "1a", 0.4948, 0.7866, 1.0041], ["O", "1a", 0.681, 0.3273, 0.1605], ["O", "1a", 0.8998, 0.7897, 0.4408]], "relaxed_in": "r²SCAN+U+rVV10 (U = 2.5 eV on Fe)", "before_relaxation": {"source": "a calculated one from the Alexandria database", "space_group": "P1", "cell": {"a": 3.525, "b": 4.628, "c": 6.131, "alpha": 81.56, "beta": 80.3, "gamma": 89.94}, "sites": [["Fe", "1a", 0, 0, 0], ["C", "1a", 0.502, 0.4741, 0.0003], ["O", "1a", 0.0627, 0.0211, 0.5503], ["O", "1a", 0.3314, 0.3698, 0.8594], ["O", "1a", 0.5011, 0.7639, 0.9991], ["O", "1a", 0.6744, 0.3178, 0.1418], ["O", "1a", 0.9647, 0.8292, 0.4482]]}}, "notes_on_the_results": {"notes": ["DFT reaches this structure both by itself and after a learned potential has taken the relaxation's first steps. No distortion of lower symmetry was looked for, except any that an order of spins or orbitals brings, so the crystal may be unstable against one.", "The crystal's relaxation moved far from the starting structure.", "Through its 6 O, Fe shares corners with 2 Fe (Fe–O–Fe 127°) and 4 C. Through its 3 O, C shares corners with 4 Fe.", "The crystal's strongest bonds, judged by their lengths, formed layers before its relaxation, and now form a three-dimensional network. A bond that joins them, Fe–O, has shortened from 2.72 to 2.03 Å.", "Occupations of the d shells' natural orbitals, out of 1 for each spin, with U = 2.5 eV on Fe: Fe, majority 1.00, 0.99 × 4 and minority 0.31, 0.22, 0.17, 0.08, 0.07."]}, "run_times": {"relaxation_and_ground_state": ["The learned potential PET-OMat, first guess at the structure, which DFT may not use (7 atoms): 8 s on 4 vCPUs (AMD EPYC).", "r²SCAN+U+rVV10 single point, 6 runs (7 atoms): from 10 s (240 k-points, light settings) to 21 s (90 k-points, spin-polarised) on 4 vCPUs (AMD EPYC), summing to 98 s.", "r²SCAN+U+rVV10 single point, 26 runs (spin-polarised): from 7 s (7 atoms, 240 k-points, light settings) to 32 s (14 atoms, 280 k-points) on 16 vCPUs (AMD EPYC), summing to 6.8 min.", "r²SCAN+U+rVV10 search for the lowest filling of the orbitals, 2 runs (7 atoms, spin-polarised, light settings): 34 s (30 k-points) and 67 s (24 k-points) on 4 vCPUs (AMD EPYC).", "r²SCAN+U+rVV10 relaxation, 7 runs (spin-polarised): from 7 s (7 atoms, 120 k-points, 2 steps) to 35 s (7 atoms, 90 k-points, 23 steps) on 16 vCPUs (AMD EPYC), summing to 2.2 min.", "r²SCAN+U+rVV10 single point with band energies, 2 runs (14 atoms, 280 k-points, spin-polarised): 21 s (bands at 39 k-points) and 35 s (bands at 227 k-points) on 16 vCPUs (AMD EPYC).", "Together these used 2.9 vCPU-hours."]}}